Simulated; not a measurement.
{"formula": "La4NiGa", "space_group": "P2_1/m", "property": "plasma frequency and Fermi velocity", "method": {"name": "r²SCAN", "program": "The DFT code and BoltzTraP2 26.3.1", "known_error": "In our tests on 28 metals, its plasma frequencies missed the measured ones by 13% in the median and were mostly too high, most of all in the magnets Fe and FeSn, at 1.7 and 2.6 times the measured."}, "notes": ["BoltzTraP2 interpolated the bands from 9436 irreducible k-points. The sums over the Fermi surface are at 300 K, without spin–orbit coupling. The plasma frequency is Drude's, unscreened. All electrons are taken to have one mean free path λ, which isn't calculated. Correlations that make electrons heavier are left out.", "These are the figures of the magnetic order that is given, and can change much with that order.", "The remaining notes are on the crystal's structure and ground state.", "r²SCAN can give a metal moments that are too large, or that the real one lacks, and can choose the wrong order."], "structure": {"cell": {"a": 6.252, "b": 7.109, "c": 8.136, "beta": 95.35}, "sites": [["La", "2e", 0.1005, 0.25, 0.0698], ["La", "2e", 0.857, 0.25, 0.6105], ["La", "4f", 0.4093, 0.4986, 0.7724], ["Ni", "2e", 0.6768, 0.25, 0.9503], ["Ga", "2e", 0.2938, 0.25, 0.4436]], "relaxed_in": "r²SCAN", "starting_structure": "a calculated one from the Alexandria database"}, "values": {"plasma_frequency_eV": 1.61, "rms_fermi_velocity_1e5_m_per_s": 2.13, "resistivity_times_mean_free_path_1e-16_ohm_m2": 44.3, "lowest_plasma_frequency_eV": 1.43, "highest_plasma_frequency_eV": 1.86, "resistivity_times_mean_free_path_along_best_axis_1e-16_ohm_m2": 37.0, "resistivity_times_mean_free_path_along_worst_axis_1e-16_ohm_m2": 52.8}, "ground_state": {"method": "r²SCAN", "program": "dft", "energy_above_hull_meV_per_atom": 50, "magnetic_order": "antiferromagnetic"}, "notes_on_the_results": {"notes": ["The plasma frequency is 1.86 eV at 17° from [101], 1.50 along b and 1.43 at 2° from [10−1], with a root mean square of 1.61. On their own k-mesh, these sums have 0.65 states per eV and atom at the Fermi level.", "The resistivity times λ is 37.0 × 10⁻¹⁶ Ω m² at 13° from [101], 45.9 along b and 52.8 at 2° from [10−1], with a harmonic mean of 44.3."]}, "run_times": {"this_property": ["r²SCAN single point with band energies, 29 runs (12 atoms, 252 k-points, spin-polarised): from 1.9 min (bands at 320 k-points) to 6.5 min (bands at 675 k-points) on 16 vCPUs, summing to 1.8 h.", "BoltzTraP2, band interpolation and Boltzmann transport, 4 runs (12 atoms, 18 bands): from 4 s (73 irreducible k-points) to 9 s (1,246 irreducible k-points) on 4 vCPUs (Intel Xeon), summing to 23 s.", "BoltzTraP2, band interpolation and Boltzmann transport, 2 runs (12 atoms, 18 bands): 24 s (3,375 irreducible k-points) and 4.5 min (9,436 irreducible k-points) on 32 vCPUs.", "Together these used 31 vCPU-hours."]}}